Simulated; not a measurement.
{"formula": "KSmS2", "space_group": "R-3m", "property": "Bader charges", "method": {"name": "r²SCAN+rVV10, with Bader's analysis of the density", "program": "our DFT code", "known_error": "In our tests on ten compounds of lanthanides with 4f in the core, our DFT code's charge on the lanthanide was 0.03 to 0.08 e higher than VASP's, and no other element's differed by more."}, "notes": ["A Bader charge is not an oxidation state: in a salt it's usually smaller, and in an alloy it also counts how the atoms share the space.", "Our own script averages the atoms' charges, and gives any maximum of the density on a bond between two like atoms of a non-metal or metalloid to those atoms.", "The remaining notes are on the crystal's structure and ground state.", "Sm is calculated as trivalent, with its 4f electrons held in the core, so their moment and levels are left out. Its PAW file is pslibrary's, regenerated with an added f projector that was set by agreement with VASP.", "Sm's empty 4f level may really lie below the conduction band, and narrow the gap.", "The gap in r²SCAN+rVV10 is usually too narrow, unless a real 4f level lies inside it."], "values": {"mean_charges_e": {"K": 0.8, "Sm": 1.95, "S": -1.38}, "mean_basin_volumes_Å3": {"K": 20.8, "Sm": 17.9, "S": 33.9}}, "structure": {"cell": {"a": 4.11, "c": 21.831}, "sites": [["K", "3a", 0, 0, 0], ["Sm", "3b", 0, 0, 0.5], ["S", "6c", 0, 0, 0.2362]], "relaxed_in": "r²SCAN+rVV10", "starting_structure": "a measured one from the Crystallography Open Database"}, "ground_state": {"method": "r²SCAN+rVV10", "program": "our DFT code", "energy_above_hull_meV_per_atom": 0, "magnetic_order_without_4f_moments": "none"}, "run_times": {"this_property": ["Our DFT code, r²SCAN+rVV10 single point with Bader charges (4 atoms, 392 k-points): 8 s on 4 vCPUs (AMD EPYC)."]}}